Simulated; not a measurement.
{"formula": "Cs2Bi2ZnSe5", "space_group": "Pnma", "property": "spin–orbit splittings at the band edges", "method": {"name": "r²SCAN with spin–orbit coupling", "program": "dft", "known_error": "In our tests on 11 semiconductors with no atom heavier than tellurium, r²SCAN's split-off energies were typically 5% under the measured ones (in Carrier and Wei, arXiv:cond-mat/0403409), while its gaps are usually too narrow, and its spin splittings have had only one test against measurement (Sakano et al., arXiv:1205.3005)."}, "notes": ["The bands, and so the gap, were made self-consistent with spin–orbit coupling, with no atom moved.", "The crystal has an inversion, which with time reversal keeps every level twofold, so no band's spins are split.", "Coordinates of k are in the reciprocal axes of the conventional cell.", "The remaining notes are on the crystal's structure and ground state.", "Without spin–orbit coupling, the gap in r²SCAN+rVV10 of a compound of Pb, Bi or Po can be far wider than the real one, as it is in PbTe and Bi₂Te₃.", "With spin–orbit coupling a gap in r²SCAN+rVV10 is usually too narrow, so it needn't be nearer the real one than the gap without."], "caution": "The crystal's structure or ground state is in some doubt; see the notes after the results.", "structure": {"cell": {"a": 16.406, "b": 4.238, "c": 18.749}, "sites": [["Cs", "4c", 0.0049, 0.25, 0.1233], ["Cs", "4c", 0.46, 0.25, 0.8821], ["Bi", "4c", 0.253, 0.25, 0.5174], ["Bi", "4c", 0.2922, 0.25, 0.1985], ["Zn", "4c", 0.2034, 0.25, 0.8562], ["Se", "4c", 0.1041, 0.25, 0.7564], ["Se", "4c", 0.1362, 0.25, 0.9732], ["Se", "4c", 0.2134, 0.25, 0.3453], ["Se", "4c", 0.3214, 0.25, 0.6524], ["Se", "4c", 0.3674, 0.25, 0.0601]], "relaxed_in": "r²SCAN+rVV10", "starting_structure": "a measured one from the Crystallography Open Database"}, "values": {"r²SCAN_gap_without_the_coupling_eV": 1.74, "r²SCAN_gap_with_the_coupling_eV": 1.14, "valence_top_at": "near k = (0, 0.17, 0)", "conduction_bottom_at": "near k = (0.17, 0, 0)", "valence_spin_splitting_meV": 0, "valence_spin_splitting_coefficient_α_eV_Å": 0, "conduction_spin_splitting_meV": 0, "conduction_spin_splitting_coefficient_α_eV_Å": 0}, "ground_state": {"method": "r²SCAN+rVV10", "program": "dft", "energy_above_hull_meV_per_atom": 0, "magnetic_order": "none"}, "notes_on_the_results": {"notes": ["Without the coupling, neither edge is a threefold level that lies clear of the other bands, so no split-off energy is given.", "The remaining notes are on the crystal's structure and ground state.", "The ground state's band edges weren't searched for again with spin–orbit coupling, so its gap with that may be too wide."]}, "run_times": {"this_property": ["r²SCAN single point (40 atoms, 8 k-points): 36 s on 4 vCPUs (Intel Xeon).", "r²SCAN single point (40 atoms, 32 k-points): 19 s on 16 vCPUs (AMD EPYC).", "r²SCAN single point with band energies, 2 runs (40 atoms, 8 k-points): 47 s (bands at 37 k-points) and 54 s (bands at 35 k-points) on 16 vCPUs (AMD EPYC).", "r²SCAN+SOC single point with band energies (40 atoms, 8 k-points, with a search for the band edges over many further k-points): 90 s on 16 vCPUs (AMD EPYC).", "Together these used 58 vCPU-minutes."]}}